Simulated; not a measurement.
{"formula": "MgTa2S4", "space_group": "Imm2", "property": "refractive index and optical absorption", "method": {"name": "r²SCAN by independent particles, moved to HSE06's gap, without excitons, local fields, phonons or spin–orbit coupling", "program": "dft", "known_error": "In our tests on 54 crystals with direct gaps over 1.2 eV, it missed the refractive index measured below the gap by 3% on average, while Abbe numbers were about a quarter too high, and absorption near the edge was often only half the measured."}, "notes": ["Coordinates of k are in the reciprocal axes of the conventional cell.", "The remaining notes are on the crystal's structure and ground state.", "The crystal lies 50 meV per atom above another structure of this formula, one from our own calculations in space group Pnnm."], "caution": "Some of these results are doubtful; see the notes after them.", "structure": {"cell": {"a": 3.345, "b": 13.377, "c": 5.734}, "sites": [["Mg", "2a", 0, 0, 0], ["Ta", "4d", 0, 0.2522, 0.0098], ["S", "4d", 0, 0.1326, 0.677], ["S", "4d", 0, 0.3687, 0.674]], "relaxed_in": "r²SCAN", "starting_structure": "a calculated one, made by putting other elements into a structure from the Materials Project or the Crystallography Open Database and relaxing it with the learned potential PET-OMat"}, "values": {"refractive_index_at_long_wavelengths": 3.32, "electronic_permittivity": 11.1, "refractive_index_at_589_nm": 4.61, "refractive_index_at_589_nm_by_polarisation": {"along a": 5.57, "along b": 3.34, "along c": 4.65}, "birefringence_at_long_wavelengths": 0.652, "birefringence_at_589_nm": 2.232, "abbe_number": null, "onset_of_direct_absorption_at_1_per_μm_eV": 1.82, "onset_above_band_gap_eV": 1.29, "onset_of_direct_absorption_at_10_per_μm_eV": 1.95, "direct_absorption_at_589_nm_per_μm": 32, "efficiency_of_an_ideal_solar_cell_0.5_μm_thick_by_direct_absorption_percent": 4.6}, "ground_state": {"method": "r²SCAN", "program": "dft", "energy_above_hull_meV_per_atom": 50, "magnetic_order": "none"}, "notes_on_the_results": {"notes": ["Every transition is moved up by 0.25 eV, which makes the least direct gap 0.92 eV, as in HSE06. The band gap in HSE06 is 0.52 eV, and without phonons nothing is absorbed between the two.", "The transition across r²SCAN's least direct gap, at a point near k = (0.32, 0.01, 0), is forbidden or nearly so: its Kane energy 2|p|²/m is under 0.01 eV. The first transition at that point whose mean Kane energy is 1 eV or more lies 1.09 eV higher.", "Direct absorption that is under 1 per μm, but can still matter in a thick piece, begins at the least direct gap of 0.92 eV.", "Some polarisation reaches 1 per μm at 1.77 eV, and at 1.90 eV all of them do, a spread of 0.13 eV. By axis, it is first reached at 1.90 eV along a, 1.77 eV along b and 1.85 eV along c.", "Up to 8 eV, the mean ε₂, smoothed by 0.1 eV, has peaks of 13 at 2.6 eV and 11 at 6.1 eV.", "Light of 589 nm lies above the direct gap, so the index there is the real part of a complex one, which we haven't tested and which can change fast with the wavelength. The mean index doesn't rise from 656 nm to 486, where it is 4.56 and 3.65, so it has no Abbe number.", "Sunlight (AM1.5G) offers 66.0 mA/cm² above the band gap of 0.52 eV, of which a film 500 nm thick on a mirror, with no reflection at its front, absorbs 21.1 by direct transitions. With only the radiative loss of a perfect absorber with that gap, a film's efficiency would be 4.6%. With so indirect a gap a real film also absorbs with a phonon's help, as silicon does, and could be far more efficient.", "Spin–orbit coupling, which is left out, narrows the least direct gap by 0.23 eV, and may move the onsets by as much. A solar cell's efficiency could be far from this one.", "The onsets share the error of HSE06's gap. In our tests on 27 semiconductors to which it gave under 1 eV, HSE06 missed the measured gap by 0.2 eV on average.", "The remaining notes are on the crystal's structure and ground state.", "In r²SCAN, a gap as narrow as this crystal's is often half the real one, or less."]}, "run_times": {"this_property": ["HSE06 single point with band energies, 4 runs (7 atoms, 135 k-points): from 22 s (bands at 6 k-points) to 29 s (bands at 14 k-points) on 16 vCPUs (AMD EPYC), summing to 1.7 min.", "HSE06 single point (7 atoms, 135 k-points): 35 s on 16 vCPUs (AMD EPYC).", "r²SCAN single point with independent-particle optics, 2 runs (7 atoms, 288 k-points): 17 s (1 k-point for the optics, 21 empty bands) and 3.7 min (36 empty bands, k·p interpolation between the k-points) on 4 vCPUs (AMD EPYC).", "Together these used 53 vCPU-minutes."]}}